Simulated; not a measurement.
{"step": "CH2C(CH)O* → CH2C(C)O* + H*", "face": "Rh(111)", "about": "Part of a network of reactions for the thermal atomic layer deposition of Rh on itself. The slab was cut from the crystal at rev-vdW-DF2's lattice (a = 3.811 Å), and is 6.6 Å thick, with its lowest 50% of atoms held. In rev-vdW-DF2's tests of this slab with Cl, CO and an adatom, a finer k-mesh than the energies' moved an energy of adsorption by up to 0.01 eV (0.6%), a wider cell (where the site was the same) by 0.04 eV (2.1%), and more held layers by 0.06 eV (3.0%), where the percentages are of those energies' mean size. The clean slab has no moment in rev-vdW-DF2, but r²SCAN+rVV10 has a magnetic state that is 3 meV an atom lower, which isn't used.", "method": "Plane-wave PAW DFT in our DFT code. rev-vdW-DF2 made the structures and vibrations, from starts that learned potentials proposed, and r²SCAN+rVV10, optB88-vdW and RPBE are single points on those structures. optB88-vdW is close kin to rev-vdW-DF2, so their agreement shows little, and RPBE has no dispersion, so it binds large fragments too weakly. A star marks what is adsorbed. Each fragment is alone in its cell on a clean face, where a film that grows is crowded and rough. Energies are electronic, with no zero-point energy unless they say so. The slab is Rh64, with its lowest 32 atoms held, in a cell of 1.01 nm² by 22.5 Å, with a dipole correction. Its k-mesh is 2×2 shifted for structures and 3×3 shifted for energies, which are extrapolated from a Gaussian smearing of 0.2 eV. Each energy had a search for lower electronic states. rev-vdW-DF2's also tested for a magnet, and the other methods have spin only where it found one. Wavenumbers are with the slab held still, so by the reduced mass the stretch of a bond to one of its atoms is too low, by up to about half where that atom is much the lighter. Reactants and products are each at their lowest found, and apart, from runs that aren't among those timed here. Atoms count as bonded within 1.22 times the sum of their covalent radii plus 0.1 Å, and hollows of different stacking aren't told apart.", "search": "The learned potential PET-MAD began 18 scans and 40 guesses with the bonds half made, and refined the lowest, which it also tried at 24 other places. Another learned potential climbed from 32 copies of the lowest tops. DFT tried 4 of the lowest paths, and a lower one may exist. Moves between sites and conformers are taken to be faster than the step. One calculator jumped between all these structures, which is the likely cause of any warning on its trajectory's energy.", "known_errors": ["Against 15 barriers of small molecules on Ru, Rh, Ir and NiAl, derived from measurements (three are those of functionals that match molecular beams, one of them RPBE), the mean absolute error was 0.41 eV (46% of the mean size) in rev-vdW-DF2, 0.50 (55%) in r²SCAN+rVV10, 0.35 (39%) in optB88-vdW and 0.16 (18%) in RPBE. On average rev-vdW-DF2 put the 7 from the gas 0.56 eV (77%) too low, the 5 splittings on the surface 0.29 eV (31%) too low and the 3 recombinations 0.28 eV (22%) too high. In rev-vdW-DF2, 29 differences between them of over 0.2 eV (0.87 on average) were 58% off, and 86% had the right sign. So rev-vdW-DF2 missed our pass mark (0.2 eV and 25%, with differences under 50% off and 85% right in sign). RPBE met it. Trends between faces are barely tested. No measured case had a halogen, a precursor or a large ligand, or was on Mo or a silicide.", "A random 162 steps were searched again on PET-MAD alone, about three times as hard and from another seed. In rev-vdW-DF2 its top was over 0.1 eV lower (about 14% of a typical barrier) in 24, and that much higher in 11. Only 10 of the lower ones were converged saddles that lead to the products, and those were at most 0.5 eV lower.", "As a test of the program alone, VASP made r²SCAN+rVV10 single points on the same structures for 1099 steps of smaller fragments without spin. Its barriers differed from our DFT code's by a mean 0.004 eV (0.6% of their mean size), and by at most 0.03."], "outcome": "The top is a saddle that was converged on DFT's forces, with a negative curvature along its mode. DFT relaxations from its two sides gave the structures before and after it. Those could stop at 0.05 eV/Å, so either may be a shelf and no true minimum.", "top_above_the_reactants_eV": {"rev-vdW-DF2": 0.45, "r²SCAN+rVV10": 0.56, "optB88-vdW": 0.47, "RPBE": 0.23, "range": "0.33 eV, 77% of their mean size (0.11 eV without RPBE)"}, "reaction_energy_eV": {"rev-vdW-DF2": -0.1, "r²SCAN+rVV10": -0.17, "optB88-vdW": -0.02, "RPBE": -0.04, "range": "0.15 eV, of values near zero (0.15 eV without RPBE)", "signs": "too near zero to tell"}, "rates": {"about": "By transition-state theory, at kT/h over the highest in free energy of the top and the two sides, with no tunnelling, diffusion or count of equivalent paths. Where two fragments meet, a constant is per site, and is to be multiplied by both coverages. The adsorbate's atoms vibrate harmonically on a rigid slab, with imaginary modes and those under 50 cm⁻¹ raised to that, which understates the entropy of what is loosely bound.", "°C": [200, 300, 400], "forward": {"rev-vdW-DF2_zero_point_change_to_the_top_eV": -0.15, "rev-vdW-DF2_prefactor_over_the_top_at_300_°C_per_s": "3.9e+13", "log10_rate_constant_per_s": {"rev-vdW-DF2": [10.3, 11.0, 11.4], "r²SCAN+rVV10": [9.2, 10.0, 10.6], "optB88-vdW": [10.1, 10.8, 11.3], "RPBE": [12.6, 12.9, 13.1], "range": [3.4, 2.9, 2.5], "range_without_RPBE": [1.1, 1.0, 0.8]}}, "backward": {"rev-vdW-DF2_zero_point_change_to_the_top_eV": -0.04, "rev-vdW-DF2_prefactor_over_the_top_at_300_°C_per_s": "6.4e+13", "log10_rate_constant_per_s": {"rev-vdW-DF2": [8.4, 9.4, 10.1], "r²SCAN+rVV10": [6.5, 7.8, 8.8], "optB88-vdW": [8.9, 9.9, 10.5], "RPBE": [11.3, 11.8, 12.2], "range": [4.8, 4.0, 3.4], "range_without_RPBE": [2.4, 2.1, 1.7]}}}, "in_rev-vdW-DF2": {"apart": {"CH2C(CH)O*": "C to 3 Rh; C to 1 Rh (×2); O to 1 Rh", "CH2C(C)O*": "C to 3 Rh; C to 1 Rh (×2); O to 1 Rh", "H*": "H to 3 Rh"}, "along_the_path": {"before": {"eV_against_the_top_on_the_structures_mesh": -0.23, "parting_C1–H2_Å": 1.13, "bonded": "C to 3 Rh; C to 1 Rh"}, "top": {"eV_against_the_top_on_the_structures_mesh": 0.0, "parting_C1–H2_Å": 1.55, "bonded": "C to 3 Rh; H to 1 Rh; C to 1 Rh"}, "after": {"eV_against_the_top_on_the_structures_mesh": -0.52, "parting_C1–H2_Å": 3.33, "bonded": "C to 3 Rh; H to 3 Rh; C to 1 Rh"}}, "at_the_top": {"bonds_to_the_slab_Å": {"C1–Rh(s)": [1.98, 1.99, 2.03], "H2–Rh(s)": [1.64], "C4–Rh(s)": [2.11]}, "own_bonds_Å": {"C1–C3": 1.5, "C3–C4": 1.53, "C4–H5": 1.1, "C4–H6": 1.1, "C3–O7": 1.22}, "bader_charge_e": -0.43, "bader_charges_e": {"C1": -0.36, "H2": 0.03, "C3": 1.0, "C4": -0.14, "H5": 0.05, "H6": 0.05, "O7": -1.06}, "work_function_eV": {"clean": 5.43, "with_it": 5.84}, "d_band_centre_of_the_bonded_atoms_when_clean_eV": -1.77, "largest_move_of_a_slab_atom_Å": 0.19, "wavenumbers_cm-1": "688i 3i 116 180 300 346 388 426 505 575 627 637 876 1015 1022 1035 1337 1636 1821 2925 2984", "structure_Å": "C1 0.00 0.00 1.25; H2 -1.27 -0.70 1.79; C3 0.69 0.47 2.50; C4 2.01 1.18 2.21; H5 1.99 2.17 2.69; H6 2.83 0.59 2.66; O7 0.25 0.31 3.62; Rh(s) -1.49 -0.85 0.17; Rh(s) 1.26 -0.91 0.02; Rh(s) -0.17 1.55 0.02; Rh(s) 2.53 1.47 0.19"}}, "run_times": ["a search for a fragment's poses with the learned potential PET-MAD (71 atoms): 178 s on 16 vCPUs (AMD EPYC).", "a search for a step's saddles with the learned potential PET-MAD (71 atoms): 324 s on 16 vCPUs (AMD EPYC).", "rev-vdW-DF2 search for a saddle and its ends in our DFT code, with the learned potential PET-MAD choosing the steps, 2 runs (71 atoms): 293 to 451 s each on 16 vCPUs (AMD EPYC).", "rev-vdW-DF2 relaxation of a slab in our DFT code (64 atoms): 27 s on 16 vCPUs (AMD EPYC).", "rev-vdW-DF2 single point on a slab in our DFT code, with a search for lower electronic states, 3 runs (64 to 71 atoms): 21 to 254 s each on 16 vCPUs (AMD EPYC).", "r²SCAN+rVV10 single point on a slab in our DFT code, with a search for lower electronic states, 2 runs (64 to 71 atoms): 103 to 127 s each on 16 vCPUs (AMD EPYC).", "optB88-vdW single point on a slab in our DFT code, with a search for lower electronic states, 2 runs (64 to 71 atoms): 40 to 43 s each on 16 vCPUs (AMD EPYC).", "RPBE single point on a slab in our DFT code, with a search for lower electronic states, 2 runs (64 to 71 atoms): 26 to 33 s each on 16 vCPUs (AMD EPYC).", "searches for saddles and their ends with a learned potential, and not DFT (71 atoms): 13 s on one shared H100.", "rev-vdW-DF2 force constants of an adsorbate by finite differences in our DFT code, 2 runs (71 atoms): 271 s each on 16 vCPUs (AMD EPYC)."]}